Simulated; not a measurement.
{"formula": "RbNa2AcBr6", "space_group": "R3", "property": "relaxed structure and formation energy", "method": {"name": "r²SCAN+rVV10", "program": "dft", "known_error": "On compounds with a large volume per atom in our tests, it missed measured formation enthalpies by 0.06 eV per atom and volumes by 1.7% on average."}, "notes": ["A learned potential took the relaxation's first steps, and DFT finished it. No distortion of lower symmetry was looked for, except any that an order of spins or orbitals brings, so the crystal may be unstable against one.", "The values with spin–orbit coupling rest on a further run, with no atom moved. All the others leave it out.", "The hull is built from a list of measured and predicted phases of these elements, in the same method. Most of those were relaxed by a learned potential and then loosely by DFT, which in a few left the potential's cell as it was.", "A label such as Na1 counts that element's sites, in the structure's order.", "The formation energy is relative to bcc Rb, bcc Na, fcc Ac and solid Br₂.", "Our list of phases has no other structure of this formula, so none was compared.", "Actinium has no stable isotope, so this crystal is radioactive.", "The gap of a halide in r²SCAN+rVV10 is typically 25 to 35% too narrow, by our tests.", "With spin–orbit coupling a gap in r²SCAN+rVV10 is usually too narrow, so it needn't be nearer the real one than the gap without."], "structure": {"cell": {"a": 7.711, "c": 20.289}, "sites": [["Rb", "3a", 0, 0, 0], ["Na", "3a", 0, 0, 0.2118], ["Na", "3a", 0, 0, 0.7221], ["Ac", "3a", 0, 0, 0.5224], ["Br", "9b", 0.0305, 0.3421, 0.7932], ["Br", "9b", 0.0891, 0.7437, 0.2912]], "relaxed_in": "r²SCAN+rVV10", "before_relaxation": {"source": "a calculated one from the Alexandria database", "space_group": "R3", "cell": {"a": 7.85, "c": 21.321}, "sites": [["Rb", "3a", 0, 0, 0], ["Na", "3a", 0, 0, 0.204], ["Na", "3a", 0, 0, 0.7155], ["Ac", "3a", 0, 0, 0.5174], ["Br", "9b", 0.018, 0.3424, 0.786], ["Br", "9b", 0.085, 0.7345, 0.281]]}}, "values": {"formation_energy_eV_per_atom": -2.015, "energy_above_hull_meV_per_atom": 74, "cohesive_energy_eV_per_atom": 3.6, "band_gap_eV": 4.96, "gap_is_direct": false, "least_direct_gap_eV": 5.01, "density_g_per_cm3": 4.0, "volume_Å3_per_atom": 34.82, "magnetic_order": "none", "formation_energy_with_spin_orbit_eV_per_atom": -2.011, "band_gap_with_spin_orbit_eV": 4.85, "least_direct_gap_with_spin_orbit_eV": 4.85, "dimensions_of_bonding": 3, "is_polar": true, "nearest_neighbours_Å": {"Na–Br": 2.89, "Ac–Br": 3.05, "Rb–Br": 3.32}, "neighbours": {"Rb": "6 Br (3 at 3.32 and 3 at 3.53 Å) [RbBr₆ octahedron, angles 73 to 114°]", "Na1": "6 Br (3 at 2.89 and 3 at 2.98 Å) [NaBr₆ octahedron, angles 83 to 96°]", "Na2": "6 Br (3 at 2.91 and 3 at 2.99 Å) [NaBr₆ octahedron, angles 81 to 98°]", "Ac": "6 Br at 3.05 Å [AcBr₆ octahedron, angles 79 to 104°]", "Br1": "2 Na at 2.91 and 2.98 Å, 1 Ac at 3.05 Å and 1 Rb at 3.53 Å", "Br2": "2 Na at 2.89 and 2.99 Å, 1 Ac at 3.05 Å and 1 Rb at 3.32 Å"}, "lowest_mixture_of_other_formulas": [{"formula": "NaBr", "space_group": "Fm-3m", "share_of_atoms": 0.4, "formation_energy_eV_per_atom": -1.8, "structure_is_from": "the Materials Project"}, {"formula": "Rb2AcBr5", "space_group": "Pnma", "share_of_atoms": 0.4, "formation_energy_eV_per_atom": -2.226, "structure_is_by_analogy": true}, {"formula": "AcBr3", "space_group": "P6_3/m", "share_of_atoms": 0.2, "formation_energy_eV_per_atom": -2.394, "structure_is_from": "the Materials Project"}], "energy_above_that_mixture_meV_per_atom": 74}, "notes_on_the_results": {"notes": ["Through its 6 Br, Na1 shares edges with 3 Ac, and corners with 6 Na (Na–Br–Na 136 to 153°). Through its 6 Br, Na2 shares a face with 1 Ac, and corners with 6 Na (Na–Br–Na 136 to 153°) and 3 Ac. Through its 6 Br, Ac shares a face with 1 Na, edges with 3 Na, and corners with 3 Na. That count leaves out Rb.", "No moments survive from a start with parallel spins.", "The band gap is indirect, from the zone-boundary point k = (0, 0.5, 1) to Γ. The least direct gap lies at Γ. Here k is in the reciprocal axes of the conventional cell."]}, "run_times": {"relaxation_and_ground_state": ["The learned potential PET-MAD, first guess at the structure, which DFT may not use (10 atoms): 11 s on 4 vCPUs (AMD EPYC).", "r²SCAN+rVV10 single point, 3 runs (10 atoms): from 31 s (16 k-points) to 80 s (3×3×3 k-mesh, spin-polarised) on 4 vCPUs (AMD EPYC), summing to 2.6 min.", "r²SCAN+rVV10 relaxation (10 atoms, 3×3×3 k-mesh, 9 steps): 3.6 min on 4 vCPUs (AMD EPYC).", "r²SCAN+rVV10 single point with band energies (10 atoms, 3×3×3 k-mesh, bands at 53 k-points): 33 s on 16 vCPUs (Intel Xeon).", "r²SCAN+rVV10 single point with band energies (10 atoms, 3×3×3 k-mesh, bands at 35 k-points): 44 s on 4 vCPUs (AMD EPYC).", "r²SCAN+rVV10+SOC single point with band energies, 2 runs (10 atoms, 16 k-points): 56 s (bands at 8 k-points) and 3.9 min (with a search for the band edges over many further k-points) on 16 vCPUs (Intel Xeon).", "Together these used 1.9 vCPU-hours."]}}